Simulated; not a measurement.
{"title": "HCl splitting its H–Cl bond, from starts over Ir and O, on Ir(111), with a quarter layer of O in fcc hollows (2×2)", "sort": "an etchant's dissociation", "process": "chemical etching, by neutral molecules or atoms in a vacuum, with no ions, light or solvent", "equation": "the surface + HCl(g) → Cl (on 1 Ir) + H (on 1 O)", "notation": "A star marks an atom that is bound to the rest of the solid, a dot a dangling bond, and (g) one molecule or atom in the gas.", "surface": "Ir(111), with a quarter layer of O in fcc hollows (2×2).", "molecules": ["HCl, hydrogen chloride"], "series": [{"series": "A molecule parts over two of the surface's atoms (the proton's relay: none; the surface: Ir(111), with a quarter layer of O in fcc hollows (2×2); the atoms to which its halves are drawn: Ir and O)", "what_changes": "the etchant", "here": "HCl"}, {"series": "A molecule parts over two of the surface's atoms (the etchant: HCl; the proton's relay: none; the atoms to which its halves are drawn: a cation and O)", "what_changes": "the surface and its site", "here": "Ir(111), with a quarter layer of O in fcc hollows (2×2); Ir and O"}], "method": {"slab": "The slab was cut from the bulk crystal, with 4 atomic layers. The lowest 2 are held at the bulk's places. For this record DFT relaxed all but the 32 held atoms of the slab's 68 (Ir₆₄O₄), in a periodic cell of 10.84 by 10.84 Å at 120° (1.02 nm²) that is 22.5 Å high.", "dft": "Plane-wave PAW DFT, with a cutoff of 570 eV (around which the plane waves fade out), a 3×3 mesh of k-points shifted from Γ by 0.5 and 0.5 of a step, Gaussian smearing of 0.2 eV and a dipole correction. Each gas is one molecule in a box, at the same cutoff. Structures were converged on r²SCAN+rVV10's own forces, to 0.03 eV/Å unless a doubt says otherwise, by our optimiser, in which a learned potential only chooses the next point. Each energy is then a single point with a search for lower electronic states, magnetic ones included. The values in rev-vdW-DF2 and RPBE are such single points on r²SCAN+rVV10's structures, and not those methods' own minima or saddles. RPBE has no dispersion term, so can put a state that dispersion binds, as it does a large adsorbed molecule, far too high.", "search": "Paths were searched with the potential PET-MAD (PET-MAD-S 1.6, learned from r²SCAN without spin), with D3(BJ) added. From 4 choices of reacting atoms it relaxed 80 poses with the bonds half made, tried to climb from 8 of them to saddles, and drove the bonds from 10 other starts, and found 10 paths, repeats included. The choices were of these sorts: over two bonded atoms; over two atoms that aren't bonded. 2 of the lowest paths were then tried in DFT. The record gives one that runs downhill from the gas if there is one, and otherwise the lowest, preferring those without side reactions. A lower path, or another reaction altogether, may exist. Any barrier between the gas and the path's start wasn't searched for in DFT. Beside those counts, a second search from 26 new starts, with another learned potential, offered DFT one further path.", "zero_point_terms": "They are harmonic, from the vibrations of 6 atoms at and around the reacting bonds, with all the others held.", "warnings": "The optimiser's points go through the program's interface for dynamics, which can warn of a trajectory's energy whenever the search jumps to an unrelated structure. A real change of electronic state at a given structure shows against its single point, and is then listed as a doubt."}, "known_errors": ["This sort of step hasn't been checked against measurements. Where 17 saddles from the same search were set against experiments, mostly for small molecules on silicon and metals, r²SCAN+rVV10's energy from the gas was off by 0.38 eV on average (70% of their mean size), and too low in 16. In a related check of 14 measured bonds of H, O, Cl and I atoms to metals, r²SCAN+rVV10 overbound by a mean 12% (28% in the four with a halogen), where RPBE erred by 5%.", "In a random 44 steps with a whole barrier, a harder search from another seed moved that by a mean 0.04 eV (3%), and lowered no highest saddle by over 0.05 eV, but in two it found only a barrier 0.3 or 0.5 eV (5 or 48%) higher. Of eight with a partial or stray path, it lowered one by 1.05 eV (75% of those barriers' mean). Of 11 with no barrier, it gave a saddle in one. ", "Energies are electronic ones, extrapolated to no smearing, with no zero-point, thermal or entropy terms and no spin–orbit coupling. They hold for this slab and coverage, and the slab's size wasn't varied for this case."], "reacting_bonds": {"mechanism_searched": "The molecule's Cl is drawn towards Ir, but may end elsewhere. Its H is drawn towards O, but may end elsewhere.", "site_and_mechanism": "over two bonded atoms", "bonds_to_break": ["Cl69–H70"], "pairs_that_the_search_drew_together": ["Ir49–Cl69", "O65–H70"]}, "outcome": "No barrier was found along this path. DFT followed it downhill to the reacted state. It starts 0.63 eV below the reactants apart, with the gas's nearest atom 2.0 Å from one of the surface's. That took a rough scan of the bonds' lengths out of a shallow minimum, which rose by no more than 0.02 eV.", "values": [{"quantity": "barrier from the path's start to its end", "definition": "No saddle was found, in r²SCAN+rVV10. The other methods didn't test that.", "eV": {"r²SCAN+rVV10": 0.0}}, {"quantity": "adsorption energy", "definition": "The energy of the path's start less that of the reactants apart. It's negative where the gas binds, before it reacts. Only places near the reacting sites were searched.", "eV": {"r²SCAN+rVV10": -0.63, "rev-vdW-DF2": -0.5, "RPBE": 0.09}, "agreement": "The slab's 2 methods with dispersion agree on the sign, and span 0.13 eV, or 21% of r²SCAN+rVV10's value. RPBE, without dispersion, has the opposite sign to r²SCAN+rVV10.", "zero_point_term_to_add_eV": {"r²SCAN+rVV10": 0.05}}, {"quantity": "reaction energy", "definition": "The energy of the path's end less that of the reactants apart. It's negative where the step releases energy. The product is the minimum in which this path ends, and may not be the lowest.", "eV": {"r²SCAN+rVV10": -1.18, "rev-vdW-DF2": -1.04, "RPBE": -0.48}, "agreement": "The slab's 2 methods with dispersion agree on the sign, and span 0.14 eV, or 12% of r²SCAN+rVV10's value. RPBE, without dispersion, has the same sign as r²SCAN+rVV10.", "zero_point_term_to_add_eV": {"r²SCAN+rVV10": 0.14}}], "states": {"about": "All of these are r²SCAN+rVV10's, unless a key names another method. An atom's number is its place in the cell, and a bonded neighbour is any atom within about 1.3 times the sum of the covalent radii, which at a saddle can be a mere contact. Energies count from the surface before the step, with any arriving gas far away. Stiff vibrations are the harmonic ones above 1300 cm⁻¹, of the atoms around the reacting bonds alone. Where a molecule has no bound empty level, its LUMO is a state of its box. A d band's centre is taken from 10 eV below the Fermi level to 5 eV above. The dipole is the whole cell's, and is positive where its positive end is on top.", "in_order": [{"state": "the surface before the step", "is": "a minimum", "bonded_neighbours_Å": {"Ir49": "O65 2.03, 9 Ir at 2.58 to 2.84", "O65": "Ir52 2.02, Ir53 2.02, Ir49 2.03"}, "bader_charges_e": {"Ir49": 0.23, "O65": -0.83}, "work_function_eV": 5.76, "d_band_centres_from_the_fermi_level_eV": {"Ir49": -2.59}, "dipole_e_Å": -0.08}, {"state": "the arriving gas", "is": "a molecule of HCl", "lengths_Å": {"Cl69–H70": 1.28}, "stiff_vibrations_per_cm": [2973], "bonded_neighbours_Å": {"Cl69": "H70 1.28", "H70": "Cl69 1.28"}, "bader_charges_e": {"Cl69": -0.29, "H70": 0.29}, "homo_lumo_gap_eV": {"r²SCAN+rVV10": 7.77}}, {"state": "the path's start", "is": "a minimum", "energy_eV": -0.63, "lengths_Å": {"Cl69–H70": 1.31, "Ir49–Cl69": 3.59, "O65–H70": 1.96}, "stiff_vibrations_per_cm": [2569], "bonded_neighbours_Å": {"Ir49": "O65 2.05, 9 Ir at 2.59 to 2.85", "O65": "Ir53 2.05, Ir49 2.05, Ir52 2.07", "Cl69": "H70 1.31, Ir54 2.53", "H70": "Cl69 1.31"}, "bader_charges_e": {"Ir49": 0.2, "O65": -0.89, "Cl69": -0.26, "H70": 0.38, "sum over the atoms from the gas": 0.12}, "work_function_eV": 5.33, "dipole_e_Å": 0.17, "other_bonds_since_the_reactants": "Ir54–Cl69 formed"}, {"state": "the path's end", "is": "a minimum", "energy_eV": -1.18, "lengths_Å": {"Cl69–H70": 2.03, "Ir49–Cl69": 3.67, "O65–H70": 0.99}, "stiff_vibrations_per_cm": [3222], "bonded_neighbours_Å": {"Ir49": "O65 2.12, 9 Ir at 2.64 to 2.79", "O65": "H70 0.99, Ir53 2.12, Ir49 2.12", "Cl69": "Ir54 2.34", "H70": "O65 0.99"}, "bader_charges_e": {"Ir49": 0.2, "O65": -1.02, "Cl69": -0.44, "H70": 0.61, "sum over the atoms from the gas": 0.17}, "work_function_eV": 5.87, "dipole_e_Å": -0.14, "other_bonds_since_the_reactants": "Ir54–Cl69 formed, and Ir52–O65 parted"}]}, "structures": {"about": "Positions in Å of the reacting groups and the atoms that hold them, with the vacuum along +z. The minima and saddles are r²SCAN+rVV10's. The slab is periodic in its plane, so two bonded atoms may be printed a cell apart.", "the path's start": "Ir49 -0.07 6.28 12.61; Ir52 1.36 3.86 12.64; Ir53 2.78 6.28 12.61; Ir54 1.36 8.60 12.62; O65 1.36 5.52 13.88; Cl69 1.36 8.38 15.14; H70 1.36 7.07 15.09", "the path's end": "Ir49 0.00 6.27 12.61; Ir52 1.36 3.83 12.52; Ir53 2.71 6.27 12.61; Ir54 1.36 8.63 12.62; O65 1.36 5.91 14.20; Cl69 1.36 8.74 14.95; H70 1.36 6.72 14.77"}, "run_times": ["search for the step's paths with the learned potential PET-MAD and D3(BJ) (70 atoms): 471 s on 16 vCPUs (Intel Xeon).", "starts for a second search with the learned potential PET-MAD and D3(BJ) (70 atoms): 202 s on 8 vCPUs (AMD EPYC).", "searches for saddles and their ends with a learned potential, and not DFT (70 atoms): 11 s on one shared H100.", "single points on a second search's paths with the learned potential PET-MAD and D3(BJ) (70 atoms): 62 s on 4 vCPUs (AMD EPYC).", "r²SCAN+rVV10 relaxation, with the learned potential PET-MAD choosing the steps (68 atoms): 257 s on 16 vCPUs (Intel Xeon).", "r²SCAN+rVV10 single point, with a search for lower electronic states, 3 runs (68 to 70 atoms): 913 to 1,023 s each on 16 vCPUs (AMD EPYC, Intel Xeon).", "r²SCAN+rVV10 relaxation of a molecule in the DFT code, with the learned potential PET-MAD choosing the steps (2 atoms): 14 s on 8 vCPUs (AMD EPYC).", "r²SCAN+rVV10 single point of a molecule in the DFT code, with a search for lower electronic states (2 atoms): 14 s on 8 vCPUs (AMD EPYC).", "r²SCAN+rVV10 search for saddles and their ends in the DFT code, with the learned potential PET-MAD choosing the steps (70 atoms): 1,767 s on 16 vCPUs (AMD EPYC).", "rev-vdW-DF2 single point of a molecule in the DFT code, with a search for lower electronic states (2 atoms): 11 s on 8 vCPUs (AMD EPYC).", "RPBE single point of a molecule in the DFT code, with a search for lower electronic states (2 atoms): 6 s on 8 vCPUs (AMD EPYC).", "rev-vdW-DF2 single point, with a search for lower electronic states (68 atoms): 365 s on 16 vCPUs (Intel Xeon).", "RPBE single point, with a search for lower electronic states (68 atoms): 354 s on 16 vCPUs (AMD EPYC).", "rev-vdW-DF2 single points on 2 structures in the DFT code, with a search for lower electronic states (70 atoms): 1,145 s on 16 vCPUs (Intel Xeon).", "RPBE single points on 2 structures in the DFT code, with a search for lower electronic states (70 atoms): 1,005 s on 16 vCPUs (Intel Xeon).", "r²SCAN+rVV10 force constants by finite differences in the DFT code, 3 runs (68 to 70 atoms): 797 to 2,433 s each on 16 vCPUs (AMD EPYC, Intel Xeon).", "r²SCAN+rVV10 force constants by finite differences in the DFT code (2 atoms): 23 s on 8 vCPUs (AMD EPYC)."]}